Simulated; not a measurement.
{"material": "amorphous Si₆₉Y₂₂Al₉ oxide", "family": "silicate glasses and oxynitrides", "design": {"base": "Si", "second": "Al", "second_percent": 9, "third": "Y", "third_percent": 22, "fourth": null, "fourth_percent": 0, "nitrogen": 0}, "nominal_atomic_percent": {"Al": 3.16, "O": 64.85, "Si": 24.25, "Y": 7.73}, "method": "One cell of this glass, which learned potentials quenched from the melt and DFT then relaxed. One cell's values scatter about the glass's. Springs kept the hot anions from pairing. So fast a quench leaves more disorder than a real glass has, and the composition may really crystallise or unmix. VASP then calculated the cells in r²SCAN+rVV10 at one k-point, without spin. A cell counts as relaxed if no force is over 0.15 eV/Å. A learned potential proposes how the ions follow a strain or a field, and directions in which it slides are pinned. That can leave one cell's modulus a fifth too high. The moduli are Voigt's averages, an upper bound. Neighbours are counted within 1.32 times the cation's usual distance to its three nearest anions, and their means are over the cations. The mean bond length averages each kind of bond's median. The formation energy is from the elements' crystals and molecules, whose runs had their own cutoff and k-meshes, with no correction. The electrons' responses are plain r²SCAN's. The spectrum is of independent electrons on a finer mesh, with the empty bands raised by HSE06's shift. Tauc's line is fitted where α is 30,000 to 200,000 per cm, and no gap is given where it ends well below the cells' lowest transitions. The index is at 633 nm, from ε∞ in a finite field, with that spectrum's dispersion.", "check_against_measurements": {"summary": "Against measurements on dense films and bulk glasses of oxides and oxynitrides, this method's mean error, and its root-mean-square error in a change, were: density 1% low and 5% (45 cases); Young's modulus 18% low and 21% (29 cases); index 1% high and 3% (34 cases); dielectric constant κ 3% low and 37% (76 cases); Tauc gap 13% low and 23% (31 cases, and 1 with no value). Over amorphous materials of all sorts, they were 1% high and 2% for 50 bond lengths, and 1% high and 13% for 53 coordination numbers. No formation energy or thermal conductivity was compared.", "properties": {"density": {"bar": "met", "least_change_taken_as_resolved": "12%"}, "Young's modulus": {"bar": "missed, with an error in a change of 21% (23% among films), against a bar of 11% and 64% for predicting no change", "least_change_taken_as_resolved": "26%"}, "refractive index": {"bar": "missed, with an error in a change of 4.1% among films, against a bar of 3.5% and 19% for predicting no change", "least_change_taken_as_resolved": "7%"}, "dielectric constant κ": {"bar": "missed, with an error in a change of 37% (45% among films), against a bar of 15% and 90% for predicting no change", "least_change_taken_as_resolved": "45%"}, "Tauc gap": {"bar": "missed, with an error in a change of 23%, against a bar of 9% and 39% for predicting no change", "least_change_taken_as_resolved": "26%"}, "mean bond length": {"bar": "missed, with an error in a change of 2.7% among films, against a bar of 2% and 22% for predicting no change", "least_change_taken_as_resolved": "4%"}, "mean coordination number": {"bar": "missed, with an error in a change of 13% (15% among films), against a bar of 10% and 69% for predicting no change", "least_change_taken_as_resolved": "17%"}}}, "atoms_in_the_cell": {"Al": 3, "O": 63, "Si": 24, "Y": 7}, "density_g_per_cm3": 2.861, "youngs_modulus_gpa": 69.022, "mean_coordination": 4.412, "mean_bond_length_angstrom": 1.823, "formation_energy_ev_per_atom": -3.149, "bulk_modulus_gpa": 41.253, "shear_modulus_gpa": 28.261, "failures": [], "structure_from_the_learned_potential": {"cubic_cell_side_angstrom": 11.214, "positions_angstrom": {"Al": [[1.949, 7.268, 11.096], [9.384, 9.242, 1.66], [10.093, 9.203, 4.445]], "O": [[10.698, 0.389, 7.794], [1.925, 10.728, 8.314], [1.08, 8.361, 7.9], [0.601, 3.873, 10.706], [3.298, 3.564, 6.52], [2.01, 6.915, 5.948], [2.555, 2.39, 0.269], [5.313, 10.939, 8.119], [0.349, 8.969, 5.363], [1.491, 1.718, 6.847], [5.727, 1.47, 4.008], [9.149, 8.467, 7.945], [1.753, 2.889, 4.462], [7.602, 9.286, 1.475], [10.598, 6.858, 6.572], [9.637, 11.019, 1.484], [6.729, 6.813, 0.749], [9.943, 8.222, 0.39], [11.152, 1.798, 2.937], [3.517, 1.137, 5.357], [8.963, 4.429, 1.863], [2.7, 3.674, 9.12], [8.098, 9.893, 9.772], [4.712, 2.265, 8.235], [7.488, 4.018, 9.564], [2.471, 5.86, 3.676], [9.043, 2.377, 6.78], [9.976, 8.245, 2.95], [8.162, 2.308, 0.343], [8.62, 1.805, 2.795], [10.498, 3.849, 4.737], [4.885, 4.939, 8.226], [1.19, 6.592, 1.375], [1.068, 1.59, 9.484], [3.003, 4.729, 1.418], [0.6, 4.39, 2.568], [5.324, 8.435, 2.48], [3.587, 9.002, 9.23], [4.127, 2.386, 2.157], [3.679, 7.096, 10.985], [5.629, 7.275, 9.252], [4.425, 8.588, 6.781], [3.217, 8.288, 4.035], [10.85, 4.584, 8.324], [1.308, 8.842, 10.343], [8.79, 8.492, 5.366], [4.897, 3.72, 11.16], [3.016, 9.442, 1.535], [9.964, 5.826, 10.539], [8.065, 6.236, 6.73], [4.149, 0.542, 10.264], [8.272, 11.101, 7.426], [5.576, 10.634, 5.579], [9.025, 1.711, 9.28], [4.526, 6.248, 5.307], [6.591, 1.377, 9.799], [9.886, 10.889, 4.023], [6.797, 9.012, 7.389], [1.056, 6.341, 9.838], [4.112, 10.706, 3.373], [6.619, 3.246, 2.24], [5.865, 0.705, 1.452], [5.494, 9.089, 11.171]], "Si": [[3.712, 3.396, 0.918], [5.399, 9.812, 6.962], [5.126, 0.982, 9.099], [3.929, 3.67, 8.024], [9.052, 7.501, 6.562], [1.737, 2.878, 10.136], [7.799, 2.533, 9.95], [4.607, 8.139, 10.141], [0.322, 3.207, 3.729], [3.888, 9.118, 2.849], [1.851, 5.402, 2.304], [8.192, 3.064, 1.842], [9.251, 1.149, 7.744], [5.7, 1.953, 2.482], [11.207, 5.07, 9.789], [6.315, 8.285, 1.194], [2.527, 2.349, 5.772], [1.003, 0.81, 8.07], [0.761, 7.812, 6.367], [4.722, 0.365, 4.629], [8.036, 9.705, 8.196], [3.158, 6.836, 4.784], [9.875, 0.762, 2.859], [2.036, 9.248, 8.916]], "Y": [[5.984, 5.372, 10.371], [10.511, 7.882, 9.657], [9.638, 4.394, 6.598], [5.641, 6.76, 7.028], [3.626, 0.255, 1.02], [10.038, 6.253, 1.53], [7.577, 11.175, 0.224]]}}, "structure_relaxed_by_dft": {"cubic_cell_side_angstrom": 11.145, "positions_angstrom": {"Al": [[1.975, 7.28, 11.056], [9.377, 9.208, 1.667], [10.07, 9.154, 4.424]], "O": [[10.618, 0.311, 7.715], [1.955, 10.666, 8.193], [1.121, 8.282, 7.858], [0.554, 3.837, 10.668], [3.243, 3.592, 6.472], [2.004, 6.79, 5.917], [2.507, 2.333, 0.262], [5.288, 10.88, 8.029], [0.384, 8.905, 5.345], [1.43, 1.743, 6.785], [5.683, 1.456, 3.993], [9.088, 8.414, 7.887], [1.745, 2.886, 4.395], [7.593, 9.242, 1.521], [10.538, 6.805, 6.541], [9.612, 10.979, 1.451], [6.675, 6.77, 0.799], [9.915, 8.198, 0.394], [11.051, 1.843, 2.889], [3.481, 1.137, 5.357], [8.907, 4.416, 1.874], [2.638, 3.638, 9.068], [8.009, 9.802, 9.715], [4.671, 2.27, 8.141], [7.455, 4.008, 9.451], [2.533, 5.781, 3.636], [8.992, 2.335, 6.721], [9.971, 8.191, 2.941], [8.099, 2.32, 0.332], [8.52, 1.783, 2.777], [10.424, 3.872, 4.711], [4.821, 4.943, 8.217], [1.217, 6.61, 1.391], [1.004, 1.548, 9.414], [2.974, 4.693, 1.346], [0.58, 4.417, 2.539], [5.304, 8.395, 2.536], [3.62, 8.99, 9.213], [4.071, 2.35, 2.14], [3.704, 7.049, 10.924], [5.683, 7.267, 9.236], [4.326, 8.496, 6.792], [3.181, 8.229, 4.057], [10.812, 4.558, 8.271], [1.329, 8.833, 10.274], [8.745, 8.443, 5.312], [4.876, 3.64, 11.058], [2.983, 9.31, 1.518], [9.894, 5.819, 10.465], [8.003, 6.194, 6.695], [4.092, 0.544, 10.158], [8.179, 11.014, 7.365], [5.486, 10.492, 5.499], [8.977, 1.662, 9.224], [4.56, 6.19, 5.266], [6.541, 1.375, 9.72], [9.845, 10.83, 3.992], [6.726, 8.922, 7.31], [1.083, 6.313, 9.821], [4.028, 10.652, 3.33], [6.548, 3.249, 2.23], [5.828, 0.693, 1.434], [5.484, 9.081, 0.023]], "Si": [[3.675, 3.341, 0.881], [5.318, 9.72, 6.908], [5.087, 0.991, 9.01], [3.87, 3.672, 7.982], [8.997, 7.453, 6.51], [1.673, 2.834, 10.078], [7.756, 2.523, 9.864], [4.636, 8.113, 10.113], [0.309, 3.232, 3.692], [3.843, 9.044, 2.859], [1.866, 5.385, 2.27], [8.12, 3.06, 1.831], [9.186, 1.104, 7.683], [5.645, 1.94, 2.465], [0.004, 5.056, 9.739], [6.301, 8.252, 1.256], [2.49, 2.365, 5.727], [0.98, 0.788, 7.987], [0.787, 7.731, 6.336], [4.659, 0.359, 4.595], [7.949, 9.622, 8.137], [3.171, 6.755, 4.769], [9.807, 0.778, 2.83], [2.074, 9.205, 8.845]], "Y": [[5.96, 5.341, 10.343], [10.456, 7.863, 9.596], [9.553, 4.36, 6.582], [5.627, 6.69, 7.008], [3.599, 0.192, 0.971], [10.004, 6.227, 1.543], [7.535, 11.108, 0.222]]}}, "run_times": ["melt and quench on the learned potential PET-MAD-S 1.6 (with VASP's single points, to correct its pressure), 6 runs (97 to 102 atoms): 4,576 to 4,898 s each on 4 vCPUs (Intel Xeon).", "r²SCAN+rVV10 relaxation in VASP, 6 runs (97 to 102 atoms): 256 to 807 s each on 16 vCPUs (AMD EPYC, Intel Xeon).", "r²SCAN response to a field in VASP, 4 runs (97 to 102 atoms): 977 to 2,430 s each on 16 vCPUs (AMD EPYC, Intel Xeon).", "r²SCAN+rVV10 force constants in VASP, 4 runs (97 to 102 atoms): 687 to 1,149 s each on 16 vCPUs (AMD EPYC).", "r²SCAN+rVV10 elastic constants in VASP, 6 runs (97 to 102 atoms): 641 to 1,449 s each on 16 vCPUs (AMD EPYC, Intel Xeon).", "HSE06 levels in VASP, 4 runs (97 to 102 atoms): 125 to 501 s each on 16 vCPUs (AMD EPYC, Intel Xeon).", "r²SCAN optical spectrum in VASP, 4 runs (97 to 102 atoms): 459 to 740 s each on 16 vCPUs (AMD EPYC)."]}